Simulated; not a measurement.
{"case": "Cl as an interstitial at the interface of In₀.₅Al₀.₅P on In₀.₅Ga₀.₅P(001)", "method": "The results below are calculated by density functional theory, and not measured. Each follows the name of its functional. The learned potential PET-MAD relaxed 152 starting structures. From its lowest, the roomiest holes, forms found in other regions and displacements of the best, r²SCAN in our DFT code (PAW, 500 eV, Gaussian smearing of 0.1 eV) relaxed 44 to 0.02 eV/Å on a shifted 3×3 k-mesh, and gave the listed sites' values on 7×7. The cell keeps the clean superlattice's size. HSE06, also in our DFT code, ran on the whole cell at r²SCAN's structures. Its value is its difference from r²SCAN on 2×2, added to r²SCAN's. Taking that on 2×2 with another shift instead moves the energies and shifts that are given by up to 0.01 eV. Band edges are the bulk crystal's in the same functional, placed in the cell by the potential at its atoms. A site has spin only where a moment is given, but HSE06 also allows it on the others that have no wide gap. Nothing has spin–orbit coupling.", "check_against_measurements": "Eight partition energies, of B, P and As between Si or Ge and SiGe and of Be and Zn at junctions on GaAs and InP, were compared with values worked out from measured concentrations, after scaling to the measured alloy where that differed. r²SCAN had the preferred side right in all eight and missed them by 0.05 eV (root mean square), and HSE06 by 0.07 eV, against 0.12 eV for guessing no preference. Arsenic was tested only against Ge, and the values on Si are means over two ordered alloys, of which that with 25% Ge gave P no preference. No measurement tested the segregation energies to the interface itself, the shifts, the offsets, any interstitial, any other dopant or host, or any other sort of junction.", "numerical_checks": "In 13 cases at such junctions, r²SCAN single points in VASP came within 0.02 eV of our DFT code's for one segregation energy each and any shift, and a finer k-mesh moved those by up to 0.02 eV. A longer search found no lower site for that energy. In eight more, with Li, Na, Cu, Br, Tl, Pb, Sc and Cd, r²SCAN in VASP came within 0.03 eV.", "limits": "This is one ordered interface at 0 K, with one dopant atom in each cell. It has no steps, dislocations, vacancies, clusters or second phases, which can dominate a real sample, and nothing tests whether so much of the dopant would dissolve.", "interface": "Calculated figures here are r²SCAN's, unless another method is named. The cell is a coherent (001) superlattice of 28 Å of In₀.₅Ga₀.₅P and 28 Å of In₀.₅Al₀.₅P, in the zinc-blende structure, at r²SCAN's lattice constant of In₀.₅Ga₀.₅P (a = 5.679 Å). The In₀.₅Al₀.₅P is compressed by 0.1% in the plane. The In₀.₅Ga₀.₅P is an ordered stand-in for the random alloy, in which every P has two In and two Ga neighbours. Its cations have the CuAu order, along an axis in the interface's plane. The In₀.₅Al₀.₅P is an ordered stand-in for the random alloy, in which every P has two In and two Al neighbours. Its cations have the CuAu order, along an axis in the interface's plane. The two crystals share a plane of P at each interface, which is counted with the crystal below it. The atoms and the period were relaxed in r²SCAN from the ideal lattice's sites. No intermixed or stepped interface was tried, and there are no dislocations.", "definitions": "The segregation energy is that of the cell with Cl on the lowest site found at the interface, less that with it on the lowest found in one side's interior, both as an interstitial. It is negative where the dopant prefers the interface, which reaches from about 3.5 Å under the boundary to 3.6 Å over it. The boundary is the height at which In₀.₅Ga₀.₅P, below, meets In₀.₅Al₀.₅P. The energies in sites count from that lowest site at the interface. Every cell is neutral and has one dopant, so in an interior too the dopants form a sheet. Its carriers can pass to the other side, 1 to 2 nm away, so that reference isn't a bulk crystal's at a set Fermi level. The shift is the rise that the dopant gives to the bands of In₀.₅Al₀.₅P against those of In₀.₅Ga₀.₅P, from the electrostatic potential at each side's deep atoms, followed along its slope to the boundary. Only one of the cell's two interfaces is doped. An offset is the edge of In₀.₅Al₀.₅P less that of In₀.₅Ga₀.₅P. It wasn't tried in place of In, Ga, P or Al, where it may lie lower.", "warnings": ["There is no value at a lower density, so how far the results are from a lone dopant's is untested.", "Some of these results are doubtful; see the notes after them."], "dopant_density_in_1e14_per_cm2": 1.55, "segregation_energy_eV": {"from the interior of In₀.₅Ga₀.₅P": {"r2SCAN": null, "HSE06": null}, "from the interior of In₀.₅Al₀.₅P": {"r2SCAN": null, "HSE06": null}}, "band_offset_shift_eV": {"r2SCAN": null, "HSE06": null}, "lowest_site_at_the_interface": {"relaxed_in": "r2SCAN", "place": "the interface", "sort": "as an interstitial", "height_over_the_boundary_A": 1.2, "neighbours": "1 Al at 2.14 Å", "largest_move_of_another_atom_A": 1.2, "moment_muB": {"r2SCAN": 1.0}}, "partition_energy_eV": {"inside In₀.₅Al₀.₅P less inside In₀.₅Ga₀.₅P": {"r2SCAN": -0.11, "HSE06": -0.14}}, "band_offsets_eV": {"r2SCAN": {"clean": {"valence": -0.23, "conduction": 0.32}}, "HSE06": {"clean": {"valence": -0.23, "conduction": 0.28}}}, "sites": [{"relaxed_in": "r2SCAN", "place": "the interior of In₀.₅Ga₀.₅P", "sort": "as an interstitial", "height_over_the_boundary_A": -15.9, "neighbours": "1 Ga at 2.23 Å, 1 P at 2.72 Å and 1 In at 2.83 Å", "largest_move_of_another_atom_A": 1.2, "moment_muB": {"r2SCAN": 1.0}, "counts_as_the_interface": false, "energy_eV": {"r2SCAN": 0.16, "HSE06": 0.18}}, {"relaxed_in": "r2SCAN", "place": "the interface", "sort": "as an interstitial", "height_over_the_boundary_A": -1.7, "neighbours": "1 Ga at 2.22 Å, 1 P at 2.72 Å and 1 In at 2.82 Å", "largest_move_of_another_atom_A": 1.2, "moment_muB": {"r2SCAN": 1.0}, "counts_as_the_interface": true, "energy_eV": {"r2SCAN": 0.2}, "band_offset_shift_eV": {"r2SCAN": -0.12}}, {"relaxed_in": "r2SCAN", "place": "the interface", "sort": "as an interstitial", "height_over_the_boundary_A": 1.2, "neighbours": "1 Al at 2.14 Å", "largest_move_of_another_atom_A": 1.2, "moment_muB": {"r2SCAN": 1.0}, "counts_as_the_interface": true, "energy_eV": {"r2SCAN": 0.0, "HSE06": 0.0}, "band_offset_shift_eV": {"r2SCAN": -0.07, "HSE06": -0.07}}, {"relaxed_in": "r2SCAN", "place": "the interface", "sort": "as an interstitial", "height_over_the_boundary_A": 1.2, "neighbours": "1 Al at 2.14 Å", "largest_move_of_another_atom_A": 1.2, "moment_muB": {"r2SCAN": 1.0}, "counts_as_the_interface": true, "energy_eV": {"r2SCAN": 0.0, "HSE06": 0.0}, "band_offset_shift_eV": {"r2SCAN": null, "HSE06": null}}, {"relaxed_in": "r2SCAN", "place": "the interface", "sort": "as an interstitial", "height_over_the_boundary_A": 1.6, "neighbours": "1 Al at 2.14 Å", "largest_move_of_another_atom_A": 1.1, "moment_muB": {"r2SCAN": 1.0}, "counts_as_the_interface": true, "energy_eV": {"r2SCAN": 0.0}, "band_offset_shift_eV": {"r2SCAN": 0.08}}, {"relaxed_in": "r2SCAN", "place": "the interior of In₀.₅Al₀.₅P", "sort": "as an interstitial", "height_over_the_boundary_A": 12.6, "neighbours": "1 Al at 2.14 Å", "largest_move_of_another_atom_A": 1.2, "moment_muB": {"r2SCAN": 1.0}, "counts_as_the_interface": false, "energy_eV": {"r2SCAN": 0.05, "HSE06": 0.04}}], "change_in_an_electrons_potential_energy": {"about": "In r²SCAN, with the dopant on that lowest site: the median over the other atoms in slices of 4 Å, against the deep atoms of In₀.₅Ga₀.₅P.", "height_over_the_boundary_A": [-26, -22, -18, -14, -10, -6, -1, 2, 6, 10, 14, 18, 22, 26, 28], "eV": [-0.01, -0.01, -0.01, 0.0, 0.01, 0.0, -0.04, -0.11, -0.06, -0.05, -0.04, -0.03, -0.02, -0.02, -0.02]}, "why_null": ["For r²SCAN's segregation energy from In₀.₅Ga₀.₅P, HSE06's segregation energy from In₀.₅Ga₀.₅P, r²SCAN's segregation energy from In₀.₅Al₀.₅P, HSE06's segregation energy from In₀.₅Al₀.₅P, r²SCAN's shift, HSE06's shift and a shift in sites: the low forms of this sort at the interface all bond across the cell, and the site that is left lies so far above them that it may not be a lone dopant's lowest."], "structures": {"about": "Cartesian positions in Å, both relaxed in r²SCAN. The doped one has the lowest site at the interface, and began from PET-MAD's relaxed structure. Atoms count from 1.", "cell": [[8.032, 0.0, 0.0], [0.0, 8.032, 0.0], [0.0, 0.0, 56.7948]], "boundary_z": 27.65, "clean": ["In 0.000 -0.001 0.709", "In 4.016 4.017 0.709", "Ga 4.015 0.001 0.718", "Ga 0.000 4.015 0.718", "P 2.092 -0.088 2.131", "P 6.108 3.928 2.131", "P 5.939 0.087 2.131", "P 1.923 4.103 2.131", "In 2.006 2.008 3.546", "In 6.024 6.024 3.546", "Ga 2.008 6.024 3.549", "Ga 6.022 2.008 3.549", "P 4.099 1.923 4.965", "P 0.085 5.938 4.965", "P 3.931 6.111 4.965", "P -0.088 2.094 4.965", "In -0.001 0.000 6.382", "In 4.013 4.017 6.383", "Ga 4.015 0.001 6.382", "Ga -0.002 4.016 6.383", "P 2.093 -0.084 7.800", "P 6.108 3.932 7.800", "P 5.936 0.088 7.800", "P 1.920 4.103 7.800", "In 2.003 2.009 9.218", "In 6.021 6.026 9.218", "Ga 2.006 6.026 9.217", "Ga 6.019 2.010 9.217", "P 4.098 1.927 10.635", "P 0.083 5.941 10.635", "P 3.927 6.114 10.635", "P -0.090 2.097 10.635", "In -0.005 0.003 12.053", "In 4.010 4.020 12.053", "Ga 4.011 0.005 12.052", "Ga -0.005 4.019 12.052", "P 2.089 -0.079 13.470", "P 6.104 3.936 13.470", "P 5.933 0.092 13.470", "P 1.916 4.108 13.471", "In 2.001 2.014 14.888", "In 6.017 6.030 14.887", "Ga 2.002 6.031 14.888", "Ga 6.017 2.014 14.887", "P 4.095 1.931 16.305", "P 0.079 5.945 16.305", "P 3.924 6.118 16.305", "P -0.093 2.101 16.305", "In -0.006 0.007 17.723", "In 4.009 4.025 17.724", "Ga 4.009 0.009 17.723", "Ga -0.008 4.023 17.723", "P 2.088 -0.077 19.141", "P 6.103 3.939 19.141", "P 5.931 0.095 19.140", "P 1.914 4.110 19.140", "In 2.003 2.016 20.559", "In 6.019 6.033 20.559", "Ga 2.002 6.032 20.558", "Ga 6.018 2.016 20.558", "P 4.097 1.931 21.976", "P 0.081 5.945 21.976", "P 3.924 6.117 21.976", "P -0.092 2.100 21.976", "In -0.002 0.006 23.395", "In 4.012 4.024 23.395", "Ga 4.012 0.008 23.391", "Ga -0.005 4.022 23.392", "P 2.093 -0.081 24.811", "P 6.108 3.936 24.811", "P 5.933 0.088 24.809", "P 1.916 4.102 24.810", "In 2.009 2.010 26.233", "In 6.024 6.029 26.233", "Ga 2.007 6.026 26.224", "Ga 6.024 2.011 26.223", "P 4.107 1.921 27.649", "P 0.090 5.936 27.649", "P 3.925 6.110 27.648", "P -0.090 2.093 27.648", "In 0.003 -0.001 29.070", "In 4.018 4.015 29.071", "Al 4.018 -0.002 29.066", "Al 0.001 4.014 29.065", "P 2.102 -0.095 30.490", "P 6.117 3.923 30.490", "P 5.936 0.083 30.490", "P 1.918 4.098 30.490", "In 2.013 2.001 31.914", "In 6.028 6.019 31.915", "Al 2.011 6.017 31.911", "Al 6.028 2.003 31.911", "P 4.112 1.911 33.335", "P 0.095 5.926 33.335", "P 3.929 6.106 33.335", "P -0.086 2.091 33.335", "In 0.005 -0.007 34.757", "In 4.020 4.008 34.758", "Al 4.022 -0.008 34.756", "Al 0.004 4.008 34.757", "P 2.104 -0.099 36.179", "P 6.119 3.917 36.179", "P 5.939 0.081 36.179", "P 1.922 4.098 36.180", "In 2.014 1.999 37.602", "In 6.029 6.015 37.602", "Al 2.014 6.016 37.601", "Al 6.029 1.999 37.601", "P 4.112 1.910 39.024", "P 0.096 5.926 39.024", "P 3.931 6.107 39.024", "P -0.085 2.091 39.024", "In 0.004 -0.007 40.446", "In 4.019 4.009 40.446", "Al 4.021 -0.008 40.447", "Al 0.003 4.009 40.446", "P 2.103 -0.096 41.868", "P 6.117 3.920 41.868", "P 5.938 0.085 41.869", "P 1.921 4.101 41.868", "In 2.010 2.003 43.290", "In 6.026 6.019 43.291", "Al 2.010 6.019 43.290", "Al 6.027 2.003 43.291", "P 4.109 1.914 44.712", "P 0.092 5.930 44.712", "P 3.928 6.111 44.713", "P -0.088 2.096 44.714", "In 0.000 -0.004 46.135", "In 4.015 4.013 46.134", "Al 4.017 -0.002 46.135", "Al 0.000 4.014 46.135", "P 2.098 -0.090 47.557", "P 6.114 3.926 47.557", "P 5.935 0.091 47.558", "P 1.918 4.107 47.557", "In 2.007 2.008 48.979", "In 6.024 6.025 48.979", "Al 2.008 6.024 48.980", "Al 6.024 2.009 48.980", "P 4.106 1.918 50.401", "P 0.090 5.934 50.402", "P 3.926 6.117 50.402", "P -0.091 2.101 50.402", "In 0.000 0.001 51.822", "In 4.015 4.017 51.822", "Al 4.016 0.002 51.826", "Al -0.001 4.018 51.826", "P 2.096 -0.091 53.247", "P 6.112 3.926 53.247", "P 5.935 0.094 53.246", "P 1.919 4.109 53.246", "In 2.008 2.009 54.666", "In 6.023 6.026 54.666", "Al 2.007 6.025 54.671", "Al 6.024 2.010 54.672", "P 4.102 1.918 56.089", "P 0.085 5.933 56.088", "P 3.929 6.115 56.088", "P -0.087 2.098 56.088"], "doped": ["In 0.014 -0.058 0.697", "In 4.030 3.957 0.697", "Ga 4.031 -0.056 0.706", "Ga 0.015 3.960 0.706", "P 2.108 -0.130 2.111", "P 6.125 3.887 2.111", "P 5.956 0.046 2.113", "P 1.940 4.062 2.113", "In 2.030 1.969 3.521", "In 6.046 5.985 3.522", "Ga 2.031 5.987 3.525", "Ga 6.047 1.971 3.524", "P 4.126 1.899 4.932", "P 0.110 5.915 4.934", "P 3.955 6.088 4.934", "P -0.061 2.072 4.935", "In 0.030 -0.020 6.345", "In 4.046 3.996 6.345", "Ga 4.047 -0.017 6.345", "Ga 0.031 3.998 6.346", "P 2.127 -0.089 7.754", "P 6.141 3.926 7.756", "P 5.970 0.084 7.756", "P 1.955 4.098 7.757", "In 2.047 2.007 9.168", "In 6.060 6.024 9.167", "Ga 2.048 6.026 9.166", "Ga 6.062 2.010 9.169", "P 4.142 1.938 10.580", "P 0.126 5.956 10.573", "P 3.970 6.127 10.580", "P -0.046 2.110 10.579", "In 0.046 0.017 11.989", "In 4.061 4.036 11.991", "Ga 4.062 0.020 11.993", "Ga 0.047 4.040 11.985", "P 2.140 -0.052 13.403", "P 6.161 3.969 13.396", "P 5.988 0.119 13.403", "P 1.967 4.141 13.400", "In 2.055 2.049 14.808", "In 6.080 6.060 14.816", "Ga 2.060 6.063 14.818", "Ga 6.084 2.052 14.805", "P 4.159 1.987 16.203", "P 0.141 5.989 16.235", "P 3.987 6.162 16.225", "P -0.032 2.149 16.227", "In 0.061 0.059 17.642", "In 4.080 4.067 17.635", "Ga 4.081 0.075 17.611", "Ga 0.061 4.069 17.649", "P 2.175 0.003 19.028", "P 6.167 3.994 19.061", "P 5.987 0.174 19.036", "P 1.992 4.163 19.054", "In 2.080 2.073 20.479", "In 6.062 6.115 20.436", "Ga 2.105 6.116 20.425", "Ga 6.085 2.076 20.482", "P 4.166 1.987 21.916", "P 0.163 6.101 21.775", "P 3.996 6.177 21.886", "P -0.018 2.187 21.886", "In 0.088 0.078 23.300", "In 4.088 4.091 23.331", "Ga 4.090 0.055 23.320", "Ga 0.075 4.212 23.162", "P 2.166 -0.035 24.759", "P 6.268 4.065 24.628", "P 6.028 0.106 24.729", "P 1.915 4.254 24.634", "In 2.005 2.140 26.019", "In 6.070 6.060 26.205", "Ga 2.025 6.071 26.195", "Ga 6.253 2.090 26.007", "P 4.280 2.926 26.819", "P 0.117 5.856 27.643", "P 3.947 6.263 27.631", "P -0.006 2.020 27.609", "In -0.005 -0.108 29.083", "In 4.059 4.151 29.055", "Al 3.869 -0.441 29.538", "Al 0.029 3.914 29.075", "P 1.873 -0.454 30.803", "P 6.115 3.742 30.490", "P 5.948 -0.126 30.599", "P 1.927 3.948 30.539", "In 1.967 1.813 31.958", "In 6.013 5.785 32.011", "Al 1.869 5.696 32.148", "Al 5.980 1.830 31.969", "P 4.065 1.727 33.388", "P -0.022 5.674 33.542", "P 3.889 5.892 33.420", "P -0.136 1.923 33.399", "In -0.050 -0.176 34.830", "In 3.979 3.802 34.846", "Al 3.978 -0.199 34.815", "Al -0.076 3.765 34.913", "P 2.059 -0.278 36.237", "P 6.042 3.708 36.307", "P 5.885 -0.094 36.253", "P 1.881 3.901 36.270", "In 1.975 1.805 37.683", "In 5.982 5.841 37.673", "Al 1.970 5.838 37.665", "Al 5.971 1.798 37.707", "P 4.059 1.730 39.117", "P 0.054 5.760 39.085", "P 3.884 5.943 39.090", "P -0.125 1.914 39.098", "In -0.031 -0.180 40.515", "In 3.981 3.846 40.509", "Al 3.979 -0.182 40.525", "Al -0.031 3.844 40.504", "P 2.064 -0.254 41.936", "P 6.084 3.768 41.921", "P 5.904 -0.072 41.931", "P 1.885 3.950 41.926", "In 1.982 1.854 43.342", "In 6.000 5.864 43.346", "Al 1.982 5.866 43.349", "Al 6.000 1.854 43.340", "P 4.083 1.779 44.756", "P 0.066 5.792 44.763", "P 3.903 5.973 44.761", "P -0.115 1.960 44.758", "In -0.018 -0.136 46.174", "In 3.999 3.877 46.176", "Al 4.000 -0.135 46.174", "Al -0.017 3.879 46.178", "P 2.083 -0.210 47.589", "P 6.098 3.805 47.592", "P 5.918 -0.029 47.591", "P 1.902 3.985 47.592", "In 1.999 1.890 49.007", "In 6.014 5.907 49.006", "Al 1.999 5.909 49.006", "Al 6.015 1.892 49.008", "P 4.098 1.816 50.422", "P 0.082 5.833 50.421", "P 3.918 6.015 50.422", "P -0.098 1.998 50.423", "In -0.002 -0.098 51.837", "In 4.014 3.918 51.836", "Al 4.015 -0.096 51.840", "Al -0.001 3.920 51.839", "P 2.097 -0.172 53.253", "P 6.113 3.844 53.253", "P 5.936 0.011 53.254", "P 1.920 4.027 53.254", "In 2.014 1.930 54.667", "In 6.030 5.946 54.667", "Al 2.015 5.948 54.672", "Al 6.031 1.932 54.672", "P 4.111 1.856 56.081", "P 0.095 5.872 56.081", "P 3.938 6.054 56.083", "P -0.078 2.038 56.083", "Cl 3.179 1.449 28.816"]}, "notes_on_the_results": {"warnings": ["A form of the main sites' sort that r²SCAN puts up to 0.6 eV lower was set aside, in which an atom beside Cl bonds to one beside its copy in the next cell. Where such forms were tried in a wider cell of bulk-like Si, they didn't survive."]}, "run_times": ["r²SCAN relaxation in our DFT code, 45 runs (160 to 161 atoms): 151 to 1,005 s each on 16 vCPUs (AMD EPYC, Intel Xeon).", "search of the dopant's sites with the learned potential PET-MAD (160 atoms): 265 s on 16 vCPUs (Intel Xeon).", "r²SCAN relaxation in our DFT code, 8 runs (161 atoms): 229 to 1,383 s each on 32 vCPUs (AMD EPYC).", "r²SCAN single point in our DFT code, 6 runs (161 atoms): 419 to 784 s each on 60 vCPUs (AMD EPYC, Intel Xeon).", "r²SCAN single point in our DFT code (160 atoms): 320 s on 32 vCPUs (AMD EPYC).", "r²SCAN single point in our DFT code, 13 runs (160 to 161 atoms): 44 to 438 s each on 16 vCPUs (AMD EPYC, Intel Xeon).", "HSE06 single point in our DFT code (160 atoms): 191 s on 16 vCPUs (AMD EPYC).", "HSE06 single point in our DFT code, 10 runs (160 to 161 atoms): 75 to 234 s each on 32 vCPUs (AMD EPYC).", "r²SCAN band edges of a bulk crystal in our DFT code, 4 runs (8 atoms): 6 to 13 s each on 16 vCPUs (AMD EPYC).", "HSE06 band edges of a bulk crystal in our DFT code, 2 runs (8 atoms): 25 to 29 s each on 16 vCPUs (AMD EPYC)."]}